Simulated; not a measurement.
{"formula": "Zr2NiIr", "space_group": "P2_1/m", "property": "Mössbauer parameters", "of": {"nucleus": "193Ir"}, "method": {"name": "r²SCAN", "program": "dft", "known_error": "These runs use's own PAW data, which differ from the ground state's."}, "notes": ["Spin–orbit coupling is left out, which can move the gradients at and beside Ir. In our tests it moved some heavy elements' by next to nothing, and Bi's in Bi₂Se₃ by over half."], "structure": {"cell": {"a": 5.297, "b": 4.189, "c": 6.632, "beta": 107.61}, "sites": [["Zr", "2e", 0.213, 0.25, 0.4317], ["Zr", "2e", 0.2227, 0.25, 0.933], ["Ni", "2e", 0.6766, 0.25, 0.3008], ["Ir", "2e", 0.6743, 0.25, 0.7873]], "relaxed_in": "r²SCAN", "starting_structure": "a calculated one from the Open Quantum Materials Database"}, "values": {"sites": {"Ir": {"isomer_shift_mm_per_s": 2.51, "quadrupole_splitting_mm_per_s": 3.84, "Vzz_1e21_V_per_m2": 24.6, "asymmetry": 0.27, "Vzz_axis": "along c"}}}, "ground_state": {"method": "r²SCAN", "program": "dft", "energy_above_hull_meV_per_atom": 0, "magnetic_order": "none"}, "notes_on_the_results": {"notes": ["The parameters are for atoms at rest. Velocities are for the γ ray of 73 keV. The splitting has the sign of eQVzz, for the ground level's tabulated quadrupole moment Q of +751 mb (Stone, IAEA, INDC(NDS)-0833, 2021).", "By Löwdin's projections in the DFT code, Ir's d orbitals hold 8.05 electrons, and dxy + dx²−y² − (dxz + dyz)/2 − dz² is −0.03, with z along the axis of Vzz. These counts move charge from anions to cations, so they compare only between sites with like neighbours, and to about 0.03 electron. A positive imbalance makes Vzz more positive, but uneven p orbitals, which aren't counted, often outweigh it.", "The isomer shift is against Ir metal, from the density at the nucleus by a straight line that is fitted to the measured shifts of 7 sites. So few sites make the known error itself unsure, and five of them are complex ions, which we calculated in salts of our own choice."]}, "run_times": {"this_property": ["r²SCAN single point with electric field gradients (8 atoms, 2,808 k-points): 57 s on 16 vCPUs (Intel Xeon).", "r²SCAN single point with electric field gradients on a coarser k-mesh as a check (8 atoms, 1,280 k-points): 2.6 min on 4 vCPUs (Intel Xeon).", "r²SCAN single point (8 atoms, 616 k-points): 16 s on 16 vCPUs (AMD EPYC).", "Together these used 30 vCPU-minutes."]}}